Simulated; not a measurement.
{"material": "amorphous SiO₂/largely crystalline HfO₂ with an oxide layer of 75% Lu and 25% Gd", "family": "dipole layers between amorphous silica and largely crystalline hafnia", "design": {"dopant": "Lu", "codopant": "Gd", "share": 25}, "added_cations_1e14_per_cm2": {"Gd": 1.81, "Lu": 5.44}, "method": "Learned potentials made this structure. NEP89 quenched the two films, and PET-MAD relaxed them, and then, with every mass set to 25 u, melted the middle of the stack at 5000 K, held it at 3200 K for 4.5 ps, cooled it to 1400 K in 9 ps and then to 100 K, and relaxed it. r²SCAN in VASP at 420 eV (PAW, Γ point, dipole correction) then relaxed it for up to 12 steps, towards 0.12 eV/Å. Atoms tagged 0 stayed where the potentials put them, and those tagged 2 moved as one body. A threshold shift is the vacuum step of a blank, which is the same stack with a layer of HfO₂, less this stack's. The learned potential is poor for open 4f shells, so it melted Y in place of Gd, and only the DFT relaxation tells the two apart. There Gd is trivalent, with its 4f electrons held in the core, so their levels are left out of the gap. Our DFT code has no PAW file of Eu, Gd or Yb with 4f in the core, so VASP calculated these cells. The undoped ones are our DFT code's.", "check_against_measurements": "This method missed its check: for six elements, differences between mean shifts were 0.32 V off, where 0.25 was allowed and predicting no change gives 0.44. That supports a large change's direction, and not its size. The other quantities are unchecked. Measured with Gd alone, in other stacks: about −0.35 V from a cap of unknown dose, though +0.11 V without the gate's silicon overlayer (Caraveo-Frescas et al., Applied Physics Letters, 2012). No measured shift was compared for Lu.", "limits": "There is no silicon channel, gate metal or fixed charge, and the layer was put at the interface by hand. The potentials have no explicit long-range electrostatics. PET-MAD's energies favour large dipoles more than r²SCAN's do, so it probably exaggerates differences between layers. The slab's free faces can set its gap. The melt's height is fixed by an assumed volume for each oxide, which the added thickness mostly repeats.", "note": "This is one small glass. Its step scatters from glass to glass by 0.6 to 1.2 V, depending on the layer, so only the mean of many is a prediction. A state's shares are of its weight inside VASP's PAW spheres, and another division would give other shares.", "zero_of_the_shifts": "The blank only adds HfO₂ to HfO₂, which should shift nothing, yet its vacuum step lies 0.26 ± 0.05 V from that of the stack with no layer, for an unknown cause. So the zero of these shifts is unsure by about that much, and those from the blank were mostly more negative than the measured ones.", "threshold_shift_of_all_cells_V": {"mean": -0.373, "standard_error": 0.072, "cells": 128, "mean_from_the_stack_with_no_layer": -0.108}, "r2SCAN": {"vacuum_step_hafnia_less_silica_eV": -0.723, "slab_gap_eV": 4.142, "highest_filled_state_shares": {"O": 0.94, "Si": 0.0, "Hf": 0.04, "Gd": 0.01, "Lu": 0.02}, "lowest_empty_state_shares": {"O": 0.31, "Si": 0.08, "Hf": 0.07, "Gd": 0.3, "Lu": 0.24}, "threshold_shift_V": -0.073, "largest_force_left_eV_per_angstrom": 0.367, "dopants": {"Gd": {"effective_coordination_number": 5.07, "oxygen_bond_angstrom": 2.304, "share_of_its_oxygens_on_Si": 0.46, "share_of_its_oxygens_on_Hf": 0.46}, "Lu": {"effective_coordination_number": 5.07, "oxygen_bond_angstrom": 2.154, "share_of_its_oxygens_on_Si": 0.35, "share_of_its_oxygens_on_Hf": 0.65}}, "Si_O_Si_bridges": 43, "oxygens_on_one_Si": 10, "O_O_bonds": 0}, "structure_from_the_learned_potentials": {"cell_angstrom": [10.5, 10.5, 29.0], "elements": "O Si O O Si O O O Si O O O Si Si O O Si O O Si Si Si O O O O O O O Si Si O O Si O Si Si O Si O O O O O O O Si O O Si O Si O Si O Si O O O Si O O O Si O O Si Si O O O O O O Hf O O Hf O Hf O Hf O O Hf O O O O O O Hf O O Hf Hf O O Hf O Hf O O O O O O Hf Hf Hf O Hf O Hf Hf O Hf O O O O Hf O O O Hf Hf O O Hf O O O Hf O O Hf O O O Hf O O O O Gd O Lu O O Lu O O O O O Lu Lu O O Gd Lu Lu O", "tags": "11101001111001111000000001101101110011010000100011111010011010010000101122212222121121212211212111112211211111222112112211221221122212111222122111111111111111111111", "positions_angstrom": [[0.308, 7.965, 12.636], [1.929, 10.037, 16.409], [5.933, 6.101, 9.146], [5.727, 4.44, 7.304], [0.325, 6.69, 13.715], [9.86, 3.636, 5.904], [4.069, 10.345, 7.643], [7.185, 8.096, 10.389], [1.478, 1.332, 13.789], [6.893, 3.84, 9.685], [5.238, 7.454, 12.281], [3.89, 1.062, 5.3], [5.192, 7.603, 6.088], [5.932, 1.048, 11.074], [0.746, 5.012, 10.134], [3.146, 5.913, 9.286], [1.536, 6.196, 9.322], [2.062, 2.992, 5.653], [9.553, 6.292, 6.062], [6.739, 4.906, 8.461], [4.602, 10.347, 6.097], [10.162, 10.208, 6.53], [0.714, 2.523, 7.84], [4.682, 3.587, 5.216], [3.867, 2.398, 7.559], [4.536, 0.644, 15.778], [2.412, 2.661, 14.064], [0.279, 1.008, 5.733], [8.896, 2.25, 9.1], [8.377, 8.576, 9.395], [3.622, 2.554, 5.939], [1.22, 7.566, 10.171], [2.178, 0.786, 12.325], [5.703, 8.324, 11.05], [6.201, 0.14, 6.265], [4.479, 6.776, 8.932], [10.386, 7.877, 11.07], [2.53, 3.128, 11.109], [4.22, 1.172, 8.585], [3.069, 0.946, 9.731], [7.399, 4.626, 5.328], [4.439, 8.884, 5.39], [8.222, 4.952, 7.775], [5.248, 6.187, 5.294], [5.552, 1.297, 9.499], [1.017, 6.368, 7.77], [5.783, 4.693, 5.711], [9.318, 7.638, 8.398], [9.378, 6.576, 10.922], [10.047, 5.129, 11.254], [0.579, 1.443, 10.277], [2.091, 1.628, 10.824], [10.42, 1.491, 13.745], [8.778, 4.847, 6.228], [5.702, 9.972, 11.507], [7.301, 9.563, 6.768], [8.658, 9.953, 5.989], [10.488, 5.331, 12.807], [1.826, 6.408, 14.234], [10.303, 7.266, 7.154], [7.403, 1.738, 11.216], [10.142, 0.188, 8.084], [4.367, 7.405, 7.459], [8.07, 2.92, 10.308], [7.586, 9.566, 8.37], [0.325, 8.695, 6.5], [10.347, 1.604, 8.851], [0.586, 2.57, 6.225], [9.056, 3.858, 11.196], [6.732, 8.081, 6.365], [9.52, 9.11, 10.465], [4.579, 8.098, 9.885], [8.843, 9.449, 21.77], [5.344, 6.726, 21.969], [1.844, 8.2, 23.355], [5.447, 7.976, 17.961], [3.586, 1.804, 23.778], [0.09, 0.364, 22.248], [5.337, 4.196, 21.772], [0.09, 5.612, 22.255], [8.664, 1.628, 16.831], [5.346, 8.199, 23.359], [8.868, 10.145, 18.256], [2.228, 0.495, 17.788], [7.092, 0.362, 22.256], [3.596, 5.379, 20.118], [7.09, 1.802, 23.784], [7.69, 4.072, 15.258], [0.094, 9.495, 23.722], [1.842, 6.725, 21.967], [9.704, 7.136, 14.874], [9.025, 4.09, 19.642], [1.84, 1.476, 21.963], [5.838, 2.559, 18.376], [8.838, 2.948, 23.36], [1.938, 9.546, 19.69], [2.1, 0.131, 14.814], [3.673, 0.142, 20.194], [5.27, 9.289, 16.356], [8.771, 7.572, 17.888], [1.838, 2.948, 23.356], [7.097, 9.495, 23.732], [0.71, 2.338, 16.498], [8.484, 2.225, 19.286], [3.593, 7.056, 23.778], [4.733, 4.858, 13.803], [3.95, 3.258, 16.407], [7.258, 1.021, 18.278], [10.35, 1.352, 18.022], [5.142, 4.063, 19.644], [0.09, 1.801, 23.78], [3.592, 5.613, 22.253], [8.843, 6.726, 21.968], [4.035, 1.74, 17.631], [1.802, 4.31, 19.592], [8.84, 1.479, 21.966], [8.728, 5.564, 16.001], [0.47, 8.179, 19.532], [3.596, 9.498, 23.73], [0.095, 7.053, 23.783], [3.393, 2.955, 19.203], [9.12, 8.824, 19.689], [5.349, 9.446, 21.773], [5.342, 1.475, 21.97], [7.077, 5.114, 20.061], [8.845, 8.199, 23.356], [7.091, 5.611, 22.257], [4.677, 8.781, 14.517], [6.919, 6.487, 16.253], [3.591, 0.362, 22.253], [7.081, 4.244, 23.733], [1.848, 9.447, 21.769], [7.138, 7.99, 19.882], [5.338, 2.95, 23.358], [6.921, 0.14, 20.106], [0.209, 0.232, 20.007], [5.284, 9.248, 19.712], [8.832, 4.198, 21.775], [7.095, 7.052, 23.784], [1.838, 4.197, 21.773], [7.013, 6.582, 18.398], [0.083, 4.244, 23.729], [3.587, 4.247, 23.73], [0.075, 5.325, 20.182], [0.341, 3.009, 19.121], [2.006, 4.338, 15.85], [8.508, 4.98, 17.921], [3.821, 3.415, 12.673], [2.897, 8.78, 16.701], [7.128, 9.784, 16.119], [8.995, 8.908, 16.313], [1.938, 5.259, 17.858], [0.332, 9.932, 16.592], [5.304, 0.048, 18.085], [10.372, 4.574, 15.456], [3.459, 8.194, 19.585], [5.542, 4.702, 15.858], [3.949, 6.844, 13.934], [5.031, 1.744, 12.257], [5.321, 5.316, 18.11], [4.19, 0.124, 13.682], [3.511, 6.749, 17.961], [9.455, 2.671, 15.204], [3.917, 6.118, 15.952]]}, "structure_after_r2SCAN": {"cell_angstrom": [10.5, 10.5, 29.0], "elements": "O Si O O Si O O O Si O O O Si Si O O Si O O Si Si Si O O O O O O O Si Si O O Si O Si Si O Si O O O O O O O Si O O Si O Si O Si O Si O O O Si O O O Si O O Si Si O O O O O O Hf O O Hf O Hf O Hf O O Hf O O O O O O Hf O O Hf Hf O O Hf O Hf O O O O O O Hf Hf Hf O Hf O Hf Hf O Hf O O O O Hf O O O Hf Hf O O Hf O O O Hf O O Hf O O O Hf O O O O Gd O Lu O O Lu O O O O O Lu Lu O O Gd Lu Lu O", "tags": "11101001111001111000000001101101110011010000100011111010011010010000101122212222121121212211212111112211211111222112112211221221122212111222122111111111111111111111", "positions_angstrom": [[0.526, 8.032, 12.568], [2.418, 10.06, 16.385], [5.928, 6.096, 9.142], [5.727, 4.44, 7.304], [0.662, 6.746, 13.624], [9.86, 3.636, 5.904], [4.069, 10.345, 7.643], [7.254, 8.067, 10.351], [1.784, 1.288, 13.767], [6.915, 3.858, 9.699], [5.382, 7.426, 12.198], [3.89, 1.062, 5.3], [5.192, 7.603, 6.088], [6.033, 1.061, 10.96], [0.758, 5.002, 10.062], [3.168, 5.893, 9.278], [1.562, 6.195, 9.296], [2.062, 2.992, 5.653], [9.553, 6.292, 6.062], [6.739, 4.906, 8.461], [4.602, 10.347, 6.097], [10.162, 10.208, 6.53], [0.714, 2.523, 7.84], [4.682, 3.587, 5.216], [3.867, 2.398, 7.559], [4.965, 0.631, 15.722], [2.797, 2.567, 14.011], [0.279, 1.008, 5.733], [8.928, 2.317, 9.065], [8.427, 8.601, 9.385], [3.622, 2.554, 5.939], [1.274, 7.582, 10.104], [2.328, 0.734, 12.266], [5.78, 8.338, 10.981], [6.201, 0.14, 6.265], [4.479, 6.776, 8.932], [10.481, 7.928, 11.046], [2.544, 3.128, 11.143], [4.22, 1.172, 8.585], [3.102, 0.967, 9.729], [7.399, 4.626, 5.328], [4.439, 8.884, 5.39], [8.222, 4.952, 7.775], [5.248, 6.187, 5.294], [5.61, 1.308, 9.405], [1.017, 6.368, 7.77], [5.783, 4.693, 5.711], [9.318, 7.638, 8.398], [9.467, 6.623, 10.968], [10.136, 5.165, 11.255], [0.609, 1.441, 10.267], [2.124, 1.622, 10.839], [10.73, 1.485, 13.768], [8.778, 4.847, 6.228], [5.811, 9.992, 11.415], [7.301, 9.563, 6.768], [8.658, 9.953, 5.989], [10.77, 5.38, 12.745], [2.188, 6.494, 14.077], [10.303, 7.266, 7.154], [7.513, 1.716, 11.132], [10.142, 0.188, 8.084], [4.367, 7.405, 7.459], [8.134, 2.973, 10.3], [7.586, 9.566, 8.37], [0.325, 8.695, 6.5], [10.347, 1.604, 8.851], [0.586, 2.57, 6.225], [9.097, 3.922, 11.205], [6.732, 8.081, 6.365], [9.58, 9.142, 10.441], [4.613, 8.116, 9.858], [9.421, 9.496, 21.627], [5.922, 6.773, 21.826], [2.423, 8.247, 23.212], [5.972, 7.988, 17.872], [4.164, 1.851, 23.636], [0.669, 0.411, 22.106], [5.915, 4.244, 21.63], [0.669, 5.66, 22.113], [9.14, 1.542, 16.727], [5.924, 8.246, 23.217], [9.346, 10.142, 18.193], [2.771, 0.569, 17.696], [7.67, 0.409, 22.113], [4.162, 5.415, 19.989], [7.668, 1.849, 23.641], [8.131, 4.104, 15.194], [0.672, 9.542, 23.579], [2.42, 6.772, 21.824], [10.125, 7.197, 14.835], [9.602, 4.124, 19.528], [2.419, 1.523, 21.82], [6.379, 2.571, 18.309], [9.416, 2.996, 23.217], [2.488, 9.557, 19.572], [2.464, 0.088, 14.762], [4.236, 0.183, 20.045], [5.763, 9.276, 16.251], [9.29, 7.583, 17.772], [2.416, 2.995, 23.214], [7.675, 9.542, 23.59], [1.154, 2.384, 16.444], [9.076, 2.255, 19.145], [4.172, 7.103, 23.636], [4.97, 4.861, 13.75], [4.486, 3.263, 16.346], [7.787, 1.06, 18.22], [10.844, 1.358, 17.983], [5.694, 4.087, 19.53], [0.668, 1.848, 23.637], [4.17, 5.66, 22.111], [9.421, 6.773, 21.825], [4.579, 1.748, 17.573], [2.36, 4.299, 19.495], [9.419, 1.526, 21.824], [9.192, 5.609, 15.92], [1.0, 8.217, 19.46], [4.174, 9.545, 23.588], [0.673, 7.1, 23.64], [3.95, 2.986, 19.111], [9.639, 8.81, 19.589], [5.927, 9.494, 21.631], [5.92, 1.522, 21.827], [7.634, 5.15, 19.942], [9.423, 8.246, 23.214], [7.669, 5.658, 22.114], [5.068, 8.804, 14.439], [7.391, 6.494, 16.16], [4.169, 0.409, 22.11], [7.66, 4.291, 23.591], [2.426, 9.494, 21.627], [7.672, 8.008, 19.777], [5.916, 2.997, 23.216], [7.468, 0.178, 20.007], [0.79, 0.282, 19.878], [5.822, 9.277, 19.594], [9.41, 4.246, 21.633], [7.674, 7.099, 23.642], [2.416, 4.244, 21.63], [7.537, 6.605, 18.294], [0.662, 4.291, 23.587], [4.165, 4.294, 23.588], [0.642, 5.351, 20.054], [0.896, 3.03, 19.042], [2.488, 4.353, 15.778], [9.05, 5.012, 17.828], [3.986, 3.501, 12.561], [3.378, 8.8, 16.692], [7.598, 9.698, 15.91], [9.493, 8.981, 16.254], [2.5, 5.267, 17.787], [0.833, 9.957, 16.645], [5.883, 0.059, 17.955], [10.823, 4.615, 15.354], [4.01, 8.237, 19.493], [5.991, 4.748, 15.729], [4.276, 6.89, 13.933], [5.145, 1.824, 12.094], [5.867, 5.315, 17.987], [4.515, 0.19, 13.646], [4.073, 6.729, 17.936], [9.876, 2.712, 15.217], [4.394, 6.183, 15.907]]}, "run_times": ["melt and quench of 2 cells with the learned potential PET-MAD, 64 runs (164 atoms): 4,223 to 5,994 s each on 4 vCPUs (AMD EPYC).", "r²SCAN relaxation in VASP, 128 runs (164 atoms): 2,207 to 19,687 s each on 16 vCPUs (AMD EPYC, Intel Xeon).", "HSE06 single point in VASP, 4 runs (164 atoms): 1,446 to 2,193 s each on 16 vCPUs (AMD EPYC)."]}